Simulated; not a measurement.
{"formula": "La6SnO12", "space_group": "P-1", "property": "relaxed structure and formation energy", "method": {"name": "r²SCAN", "program": "dft", "known_error": "On oxides and halides in our tests, it missed measured formation enthalpies by 0.07 eV per atom and volumes by 1% on average. Its competing phases and elements may have used any of our builds. Put on one zero, their energies agreed within 0.13 meV per atom in nine of ten, but about one magnetic run in fifty ended in another state."}, "notes": ["A learned potential took the relaxation's first steps, and DFT finished it. No distortion of lower symmetry was looked for, except any that an order of spins or orbitals brings, so the crystal may be unstable against one.", "The hull is built from a list of measured and predicted phases of these elements, in the same method. Most of those were relaxed by a learned potential and then loosely by DFT, which in a few left the potential's cell as it was.", "A label such as La1 counts that element's sites, in the structure's order.", "The formation energy is relative to double hcp La, grey Sn and O₂ molecules.", "Our list of phases has no other structure of this formula, so none was compared.", "r²SCAN can give a metal moments that are too large, or that the real one lacks, and can choose the wrong order."], "caution": "Some of these results are doubtful; see the notes after them.", "values": {"formation_energy_eV_per_atom": -3.16, "energy_above_hull_meV_per_atom": 99, "cohesive_energy_eV_per_atom": 6.37, "band_gap_eV": 0.0, "states_at_fermi_level_per_eV_per_atom": 0.2, "unenhanced_sommerfeld_coefficient_mJ_per_K2_per_mol_of_atoms": 0.46, "density_g_per_cm3": 6.13, "volume_Å3_per_atom": 16.31, "magnetic_order": "ferromagnetic", "kind_of_order_is_decided_in_this_method": true, "net_moment_μB_per_formula_unit": 2.0, "formation_energy_with_spin_orbit_eV_per_atom": -3.16, "band_gap_with_spin_orbit_eV": 0.0, "states_at_fermi_level_with_spin_orbit_per_eV_per_atom": 0.2, "dimensions_of_bonding": 3, "is_polar": false, "nearest_neighbours_Å": {"Sn–O": 2.09, "La–O": 2.33, "O–O": 2.42}, "neighbours": {"La1, La2 and La3": "7 O at 2.33 to 2.69 Å", "Sn": "6 O (2 at 2.09, 2 at 2.10 and 2 at 2.11 Å) [SnO₆ octahedron, angles 78 to 102°]", "O1, O2 and O4": "1 Sn at 2.09 to 2.11 Å and 3 La at 2.43 to 2.69 Å", "O3": "1 O at 2.42 Å and 4 La at 2.43 to 2.58 Å", "O5 and O6": "4 La at 2.33 to 2.50 Å"}, "shortest_distances_of_other_pairs_Å": {"La–Sn": 3.68, "La–La": 3.75}, "lowest_mixture_of_other_formulas": [{"formula": "La2O3", "space_group": "P-3m1", "share_of_atoms": 0.395, "formation_energy_eV_per_atom": -3.683, "structure_is_from": "the Materials Project"}, {"formula": "La2O2(O2)", "space_group": "C2/m", "share_of_atoms": 0.316, "formation_energy_eV_per_atom": -3.141, "structure_is_by_analogy": true}, {"formula": "La2Sn2O7", "space_group": "Fd-3m", "share_of_atoms": 0.289, "formation_energy_eV_per_atom": -2.813, "structure_is_from": "the Materials Project"}], "energy_above_that_mixture_meV_per_atom": 99}, "structure": {"cell": {"a": 6.751, "b": 6.876, "c": 6.976, "alpha": 98.77, "beta": 101.66, "gamma": 96.58}, "sites": [["La", "2i", 0.1485, 0.6087, 0.2816], ["La", "2i", 0.2964, 0.1346, 0.5983], ["La", "2i", 0.3887, 0.7028, 0.8574], ["Sn", "1a", 0, 0, 0], ["O", "2i", 0.0428, 0.7016, 0.9369], ["O", "2i", 0.0597, 0.9579, 0.2951], ["O", "2i", 0.1539, 0.4405, 0.5751], ["O", "2i", 0.2991, 0.0621, 0.9538], ["O", "2i", 0.4122, 0.8216, 0.5606], ["O", "2i", 0.4565, 0.5988, 0.1802]], "relaxed_in": "r²SCAN", "before_relaxation": {"source": "a calculated one from the Alexandria database", "space_group": "R-3", "cell": {"a": 10.48, "c": 9.908}, "sites": [["La", "18f", 0.0511, 0.2585, 0.654], ["Sn", "3a", 0, 0, 0], ["O", "18f", 0.0378, 0.2266, 0.4037], ["O", "18f", 0.0408, 0.1933, 0.8937]]}}, "notes_on_the_results": {"notes": ["The values with spin–orbit coupling rest on a further run, with no atom moved and the spins started along c. All the others leave it out. The coupling's change in the states at the Fermi level is only rough, above all near a band's edge, since its tetrahedra aren't corrected for the bands' curvature.", "The states at the Fermi level are averaged over about 0.1 eV. Its bands overlap so little that this average may be what gives it most of them, so they and the Sommerfeld coefficient are only rough.", "The crystal's relaxation began in space group R-3 with 19 atoms in the primitive cell, and didn't keep that symmetry.", "Any gap is under 0.05 eV, as the valence and conduction bands touch or nearly do. The crystal's carriers and moments are those of holes in its anions' p bands. A functional without exact exchange spreads such holes too far, and so can a hybrid on the same symmetric structure. A real crystal would probably trap them, on single anions or in bonds between two, and not be a magnetic metal.", "With spin–orbit coupling it has no gap, as the valence and conduction bands, of both spins together, touch. Without it there is none, as they touch."]}, "run_times": {"relaxation_and_ground_state": ["The learned potential PET-MAD, first guess at the structure, which DFT may not use (19 atoms): 10 s on 4 vCPUs (Intel Xeon).", "r²SCAN single point, 2 runs (19 atoms): 9 s (81 k-points, light settings) and 15 s (54 k-points, spin-polarised) on 4 vCPUs (AMD EPYC).", "r²SCAN single point, 20 runs (spin-polarised): from 6 s (19 atoms, 81 k-points, light settings) to 4.0 min (38 atoms, 216 k-points) on 16 vCPUs, summing to 20 min.", "r²SCAN relaxation, 5 runs (spin-polarised): from 18 s (19 atoms, 144 k-points, 5 steps) to 3.4 min (38 atoms, 72 k-points, 9 steps) on 16 vCPUs, summing to 9.8 min.", "r²SCAN single point with band energies, 5 runs (19 atoms, 315 k-points, spin-polarised): from 56 s (bands at 75 k-points) to 3.1 min (bands at 437 k-points) on 16 vCPUs, summing to 8.5 min.", "r²SCAN single point with density of states (19 atoms, 75 k-points, 600-point k-mesh for the density of states, spin-polarised): 2.9 min on 16 vCPUs (Intel Xeon).", "r²SCAN+SOC single point with density of states (19 atoms, 75 k-points, 600-point k-mesh for the density of states): 33 min on 16 vCPUs (Intel Xeon).", "r²SCAN+SOC single point with band energies (19 atoms, 75 k-points, bands at 21 k-points): 4.9 min on 16 vCPUs (Intel Xeon).", "Together these used 21 vCPU-hours."]}}